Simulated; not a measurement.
{"formula": "BiInS3", "space_group": "Ama2", "property": "phonon spectrum", "method": {"name": "harmonic phonons by finite displacements in r²SCAN+rVV10", "program": "Our DFT code for the forces and phonopy 4.13 for the interpolation, with our own scripts for the force constants and sums", "known_error": "In our tests of r²SCAN, 11 of 136 crystals with a measured structure had an imaginary mode, and in 7 crystals whose lowest mode was at 20i to 73i cm⁻¹, VASP's lay within 9 cm⁻¹ of it."}, "notes": ["The force constants are from frozen waves at 6 distinct wavevectors, on a superlattice that is at least 7 Å across.", "The LO–TO splitting is from Born charges and ε∞ found by perturbation theory in our DFT code with r²SCAN.", "The optical frequencies at Γ are without the shift of the longitudinal modes.", "The zone's boundary is listed only where a wave doubles the cell.", "The dispersion's lines are in the reciprocal axes of the conventional cell, and run from Γ up to the wave that doubles the primitive cell. A point with * is interpolated, which is least sure for the lowest branches, and can make a real mode imaginary. At ζ = 0 the longitudinal modes have their shift for that direction. On a superlattice under 10 Å across, a low mode with * can be off by half or more, as one was in our test of HfVGe.", "A negative frequency is an imaginary one.", "Wavevectors q are in the reciprocal axes of the conventional cell. After ≡ comes the shortest equivalent one.", "The vibrations are calculated without spin–orbit coupling, which can shift them with such heavy atoms."], "caution": "Some of these results are doubtful; see the notes after them.", "structure": {"cell": {"a": 3.812, "b": 19.267, "c": 6.848}, "sites": [["Bi", "4b", 0.25, 0.1553, 0], ["In", "4b", 0.25, 0.3554, 0.0147], ["S", "4b", 0.25, 0.0829, 0.3372], ["S", "4b", 0.25, 0.2345, 0.6322], ["S", "4b", 0.25, 0.4224, 0.3378]], "relaxed_in": "r²SCAN+rVV10", "starting_structure": "a calculated one from the Alexandria database"}, "values": {"has_imaginary_modes": true, "most_imaginary_frequency_cm-1": -13, "most_imaginary_at": "q = (0, 0, 1) ≡ (0, 1, 0)", "highest_frequency_cm-1": 303, "optical_frequencies_at_gamma_cm-1": [19, 36, 42, 62, 67, 74, 84, 100, 112, 120, 146, 151, 181, 202, 213, 227, 228, 233, 236, 236, 249, 253, 259, 277, 280, 288, 298], "highest_longitudinal_frequency_at_gamma_cm-1": 299, "frequencies_at_zone_boundary_cm-1": {"q = (0, 0, 1) ≡ (0, 1, 0)": [-13, 22, 23, 30, 31, 35, 60, 71, 75, 78, 106, 106, 126, 145, 147, 183, 198, 218, 222, 230, 231, 234, 239, 253, 256, 276, 277, 283, 293, 299], "q = (0, 1/2, 1/2)": [25, 28, 44, 46, 55, 58, 60, 62, 79, 82, 98, 100, 134, 136, 174, 177, 195, 197, 216, 220, 236, 239, 245, 254, 272, 280, 283, 288, 292, 297], "q = (1/2, 1/2, 1/2)": [46, 47, 60, 60, 65, 66, 75, 75, 100, 101, 124, 124, 166, 166, 170, 170, 207, 207, 235, 237, 239, 241, 260, 264, 268, 274, 280, 281, 286, 286], "q = (1/2, 0, 1) ≡ (1/2, 1, 0)": [51, 51, 65, 65, 69, 69, 85, 85, 98, 98, 125, 125, 145, 145, 191, 191, 209, 209, 233, 233, 246, 246, 256, 256, 273, 273, 278, 278, 284, 284], "q = (1/2, 0, 0)": [52, 52, 62, 62, 70, 70, 86, 86, 97, 97, 125, 125, 145, 145, 189, 189, 210, 210, 232, 232, 246, 246, 260, 260, 271, 271, 276, 276, 284, 284]}, "dispersion_cm-1": {"(ζ, 0, 0)": {"ζ = 0": [0, 0, 0, 19, 36, 42, 62, 67, 74, 84, 100, 112, 146, 151, 160, 181, 202, 227, 228, 232, 236, 236, 249, 253, 259, 277, 280, 288, 292, 298], "ζ = 1/4*": [33, 39, 41, 42, 66, 68, 80, 86, 86, 103, 107, 114, 139, 165, 197, 205, 214, 214, 228, 230, 244, 248, 249, 250, 261, 271, 274, 275, 276, 293], "ζ = 1/2": [52, 52, 62, 62, 70, 70, 86, 86, 97, 97, 125, 125, 145, 145, 189, 189, 210, 210, 232, 232, 246, 246, 260, 260, 271, 271, 276, 276, 284, 284]}, "(0, ζ, 0)": {"ζ = 0": [0, 0, 0, 19, 36, 42, 62, 67, 74, 84, 101, 112, 120, 146, 151, 181, 202, 213, 227, 228, 233, 236, 236, 249, 259, 275, 280, 281, 295, 298], "ζ = 1/2*": [-10, 15, 20, 22, 33, 39, 61, 69, 75, 81, 102, 110, 123, 145, 149, 182, 200, 217, 222, 229, 234, 235, 237, 250, 258, 275, 278, 282, 294, 299], "ζ = 1": [-13, 22, 23, 30, 31, 35, 60, 71, 75, 78, 106, 106, 126, 145, 147, 183, 198, 218, 222, 230, 231, 234, 239, 253, 256, 276, 277, 283, 293, 299]}, "(0, 0, ζ)": {"ζ = 0": [0, 0, 0, 19, 37, 42, 62, 67, 74, 85, 100, 113, 120, 151, 180, 181, 213, 225, 227, 228, 233, 236, 249, 253, 256, 275, 277, 288, 298, 299], "ζ = 1/2*": [19, 34, 44, 47, 54, 58, 60, 62, 79, 83, 97, 101, 133, 138, 174, 178, 195, 197, 214, 223, 234, 240, 246, 253, 272, 280, 283, 289, 290, 298], "ζ = 1": [-13, 22, 23, 30, 31, 35, 60, 71, 75, 78, 106, 106, 126, 145, 147, 183, 198, 218, 222, 230, 231, 234, 239, 253, 256, 276, 277, 283, 293, 299]}}, "density_of_states": {"bin_width_cm-1": 20, "percent_of_modes": [1, 6, 8, 12, 7, 4, 3, 4, 4, 5, 8, 9, 10, 13, 8, 0], "percent_imaginary": "<0.1"}, "mean_frequency_cm-1": null, "zero_point_energy_meV_per_atom": null, "vibrational_entropy_J_per_K_mol_atoms": null, "isochoric_heat_capacity_J_per_K_mol_atoms": null}, "ground_state": {"method": "r²SCAN+rVV10", "program": "our DFT code", "energy_above_hull_meV_per_atom": 69, "magnetic_order": "none"}, "notes_on_the_results": {"notes": ["There are imaginary modes at 1 of the 6 wavevectors that were calculated. The lowest calculated mode is 13i cm⁻¹ at the zone-boundary point q = (0, 0, 1) ≡ (0, 1, 0). It has 49% of its kinetic energy on Bi, 27% on In and 24% on S, and moves the atoms mostly along c. So the crystal would probably distort at 0 K, unless zero-point motion prevents it. Heat can make such a structure stable, which harmonic phonons can't show.", "The sums over the modes don't count as values, since they need every mode to be real. With every imaginary mode taken as a real one of the same size, the sums over the zone give a mean frequency of 168 cm⁻¹, a zero-point energy of 31.3 meV per atom, and at 298 K an entropy of 36.0 and a heat capacity of 23.3 J/(K·mol of atoms).", "The remaining notes are on the crystal's structure and ground state.", "The crystal lies 69 meV per atom above another structure of this formula, one built by analogy with a form of InSbS₃, in space group Pnma.", "Spin–orbit coupling narrows the gap in r²SCAN+rVV10 little, if at all. In our tests on such compounds of Pb, Bi or Po, that gap was typically 20 to 30% narrower than HSE06's, which may itself be too wide."]}, "run_times": {"this_property": ["Our DFT code, r²SCAN+rVV10 single point (10 atoms, 96 k-points): 18 s on 4 vCPUs (AMD EPYC).", "Our DFT code, r²SCAN+rVV10 single point, 81 runs: from 8 s (10 atoms, 96 k-points) to 19 s (20 atoms, 48 k-points) on 16 vCPUs (AMD EPYC), summing to 19 min.", "Our DFT code, r²SCAN DFPT permittivity and Born charges with their ground state (10 atoms, 60 k-points, further k-points of its own for the field's response): 34 s on 16 vCPUs (AMD EPYC).", "phonopy, phonon spectrum and thermal properties from given force constants (10 atoms): 3 s on 4 vCPUs (AMD EPYC).", "phonopy, phonon density of states from given force constants (10 atoms): 2 s on 4 vCPUs (AMD EPYC).", "phonopy, phonon dispersion from given force constants (10 atoms): 2 s on 4 vCPUs (AMD EPYC).", "Together these used 5.1 vCPU-hours."]}}